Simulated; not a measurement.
{"series": "Wet etching by H₂O₂, as an oxidant, with 4 further water molecules: Si(SiH₃)–SiH₃, with H or F on the centre", "what_changes": "the number of F groups on the centre", "about": "These values are gathered from the members' own records, and the series may have further members that aren't given here. A pair of members is compared in the methods that have both. The methods disagree on it if two put it in opposite orders, each by more than any stated margin, and it's otherwise too close to tell if one is within that margin. Signs are counted likewise. A percentage is null where the mean size is within the margin. Agreement between methods doesn't show that they're right.", "quantities": [{"quantity": "the free-energy barrier at 25 °C, in kJ/mol, as the largest rise from the separate reactants, their complex or an intermediate", "methods_and_checks": ["Each cluster is a free molecule, whose name gives the bond that breaks after a dash, or as atoms 1 and 2 of its SMILES, and one step's rate isn't a film's etch rate. The functionals' values are def2-TZVPD single points by PySCF 2.15.1, in SMD water unless another continuum is named, on B3LYP-D4's structures, which a learned potential proposed, and with B3LYP-D4's vibrations. Any CCSD(T) is Psi4 1.11's DLPNO, with MP2's correction to the basis limit and ωB97M-V's solvation. The separate reactants are the cluster alone, and the etchant with its waters, each at 1 mol/L but for water, which is pure. Every method's barrier is along the path whose top is the lowest found by ωB97M-V, though it may start from a minimum beside that path, and every method's highest free energy is on that same path, which needn't be the lowest by the other methods. These calculations missed their check against measurements. ωB97M-V's barriers are 13 kJ/mol (17%) off on average for molecules in water, and order 49 of 53 clearly different pairs rightly, but its differences are about as far off as the measured ones are large. Against films' etch rates it's 27 kJ/mol (30%) off for Si, Ge and their compounds, and 44 (54%) too low for metals' oxides. It orders only 24 of 35 clear pairs of films rightly, and wrongly makes nitride faster than silica in dilute HF, and Ge slower than Si in H₂O₂.", "In our oxidations by peroxides, ωB97M-V is on average 14 kJ/mol (about 12% of the barrier) above CCSD(T) at 100 highest saddles whose O–O is over 1.7 Å, by up to 49, but on average level with it at 292 shorter ones. So a barrier with a long O–O is probably too high, and its choice between two mechanisms with unlike O–O lengths is unreliable.", "The products' complex is the lowest oxidised form that was found, which may lie further steps beyond the last saddle."], "members": [{"member": "SiH₂(SiH₃)–SiH₃", "note": "Oxidation in several steps. Its record lists a doubt.", "ωB97M-V": 118.6, "PBE0-D3(BJ)": 108.9, "r²SCAN-D4": 85.3, "LC-ωPBE-D3(BJ)": 134.5, "CCSD(T)": 124.4, "ωB97M-V in C-PCM": 125.2}, {"member": "Si(SiH₃)F₂–SiH₃", "note": "Oxidation in several steps.", "ωB97M-V": 58.9, "PBE0-D3(BJ)": 45.7, "r²SCAN-D4": 24.3, "LC-ωPBE-D3(BJ)": 73.7, "ωB97M-V in C-PCM": 66.4}], "agreement": {"margin": 4.0, "all methods": {"on_each_member's_sign": {"agree": 2, "disagree": 0}, "on_each_pair's_order": {"agree": 1, "disagree": 0}}, "PBE0-D3(BJ) against ωB97M-V": {"on_each_member's_sign": {"agree": 2, "disagree": 0}, "on_each_pair's_order": {"agree": 1, "disagree": 0}, "mean_difference": -11.4, "mean_absolute_difference_as_percent_of_the_mean_size": 12.9, "mean_absolute_difference_in_changes_between_members_as_percent_of_their_mean_size": 5.9}, "r²SCAN-D4 against ωB97M-V": {"on_each_member's_sign": {"agree": 2, "disagree": 0}, "on_each_pair's_order": {"agree": 1, "disagree": 0}, "mean_difference": -33.9, "mean_absolute_difference_as_percent_of_the_mean_size": 38.3, "mean_absolute_difference_in_changes_between_members_as_percent_of_their_mean_size": 2.2}, "LC-ωPBE-D3(BJ) against ωB97M-V": {"on_each_member's_sign": {"agree": 2, "disagree": 0}, "on_each_pair's_order": {"agree": 1, "disagree": 0}, "mean_difference": 15.4, "mean_absolute_difference_as_percent_of_the_mean_size": 17.3, "mean_absolute_difference_in_changes_between_members_as_percent_of_their_mean_size": 1.8}, "ωB97M-V in C-PCM against ωB97M-V": {"on_each_member's_sign": {"agree": 2, "disagree": 0}, "on_each_pair's_order": {"agree": 1, "disagree": 0}, "mean_difference": 7.05, "mean_absolute_difference_as_percent_of_the_mean_size": 7.9, "mean_absolute_difference_in_changes_between_members_as_percent_of_their_mean_size": 1.5}}}, {"quantity": "the path's highest free energy above the separate reactants at 25 °C, in kJ/mol", "methods_and_checks": ["Each cluster is a free molecule, whose name gives the bond that breaks after a dash, or as atoms 1 and 2 of its SMILES, and one step's rate isn't a film's etch rate. The functionals' values are def2-TZVPD single points by PySCF 2.15.1, in SMD water unless another continuum is named, on B3LYP-D4's structures, which a learned potential proposed, and with B3LYP-D4's vibrations. Any CCSD(T) is Psi4 1.11's DLPNO, with MP2's correction to the basis limit and ωB97M-V's solvation. The separate reactants are the cluster alone, and the etchant with its waters, each at 1 mol/L but for water, which is pure. Every method's barrier is along the path whose top is the lowest found by ωB97M-V, though it may start from a minimum beside that path, and every method's highest free energy is on that same path, which needn't be the lowest by the other methods. These calculations missed their check against measurements. ωB97M-V's barriers are 13 kJ/mol (17%) off on average for molecules in water, and order 49 of 53 clearly different pairs rightly, but its differences are about as far off as the measured ones are large. Against films' etch rates it's 27 kJ/mol (30%) off for Si, Ge and their compounds, and 44 (54%) too low for metals' oxides. It orders only 24 of 35 clear pairs of films rightly, and wrongly makes nitride faster than silica in dilute HF, and Ge slower than Si in H₂O₂.", "In our oxidations by peroxides, ωB97M-V is on average 14 kJ/mol (about 12% of the barrier) above CCSD(T) at 100 highest saddles whose O–O is over 1.7 Å, by up to 49, but on average level with it at 292 shorter ones. So a barrier with a long O–O is probably too high, and its choice between two mechanisms with unlike O–O lengths is unreliable.", "The products' complex is the lowest oxidised form that was found, which may lie further steps beyond the last saddle."], "members": [{"member": "SiH₂(SiH₃)–SiH₃", "ωB97M-V": 118.6, "PBE0-D3(BJ)": 108.9, "r²SCAN-D4": 85.3, "LC-ωPBE-D3(BJ)": 134.5, "CCSD(T)": 124.4, "ωB97M-V in C-PCM": 125.2}, {"member": "Si(SiH₃)F₂–SiH₃", "ωB97M-V": 58.9, "PBE0-D3(BJ)": 45.7, "r²SCAN-D4": 24.3, "LC-ωPBE-D3(BJ)": 73.7, "ωB97M-V in C-PCM": 66.4}], "agreement": {"margin": 4.0, "all methods": {"on_each_member's_sign": {"agree": 2, "disagree": 0}, "on_each_pair's_order": {"agree": 1, "disagree": 0}}, "PBE0-D3(BJ) against ωB97M-V": {"on_each_member's_sign": {"agree": 2, "disagree": 0}, "on_each_pair's_order": {"agree": 1, "disagree": 0}, "mean_difference": -11.4, "mean_absolute_difference_as_percent_of_the_mean_size": 12.9, "mean_absolute_difference_in_changes_between_members_as_percent_of_their_mean_size": 5.9}, "r²SCAN-D4 against ωB97M-V": {"on_each_member's_sign": {"agree": 2, "disagree": 0}, "on_each_pair's_order": {"agree": 1, "disagree": 0}, "mean_difference": -33.9, "mean_absolute_difference_as_percent_of_the_mean_size": 38.3, "mean_absolute_difference_in_changes_between_members_as_percent_of_their_mean_size": 2.2}, "LC-ωPBE-D3(BJ) against ωB97M-V": {"on_each_member's_sign": {"agree": 2, "disagree": 0}, "on_each_pair's_order": {"agree": 1, "disagree": 0}, "mean_difference": 15.4, "mean_absolute_difference_as_percent_of_the_mean_size": 17.3, "mean_absolute_difference_in_changes_between_members_as_percent_of_their_mean_size": 1.8}, "ωB97M-V in C-PCM against ωB97M-V": {"on_each_member's_sign": {"agree": 2, "disagree": 0}, "on_each_pair's_order": {"agree": 1, "disagree": 0}, "mean_difference": 7.05, "mean_absolute_difference_as_percent_of_the_mean_size": 7.9, "mean_absolute_difference_in_changes_between_members_as_percent_of_their_mean_size": 1.5}}}, {"quantity": "the free energy of the whole reaction with the neutral reagent, between separate molecules with no explicit water at 25 °C, in kJ/mol", "methods_and_checks": ["Each cluster is a free molecule, whose name gives the bond that breaks after a dash, or as atoms 1 and 2 of its SMILES, and one step's rate isn't a film's etch rate. The functionals' values are def2-TZVPD single points by PySCF 2.15.1, in SMD water unless another continuum is named, on B3LYP-D4's structures, which a learned potential proposed, and with B3LYP-D4's vibrations. Any CCSD(T) is Psi4 1.11's DLPNO, with MP2's correction to the basis limit and ωB97M-V's solvation. The separate reactants are the cluster alone, and the etchant with its waters, each at 1 mol/L but for water, which is pure.", "Against eight measured equilibria, ωB97M-V's net reactions are 28 kJ/mol (109%) too favourable for the four in which HF replaces a borate's OH, and 6 (47%) off on average for the rest."], "members": [{"member": "SiH₂(SiH₃)–SiH₃", "ωB97M-V": -490.0, "PBE0-D3(BJ)": -463.2, "r²SCAN-D4": -476.5, "LC-ωPBE-D3(BJ)": -479.0, "CCSD(T)": -498.5, "ωB97M-V in C-PCM": -492.0}, {"member": "Si(SiH₃)F₂–SiH₃", "ωB97M-V": -549.8, "PBE0-D3(BJ)": -523.6, "r²SCAN-D4": -539.0, "LC-ωPBE-D3(BJ)": -538.9, "CCSD(T)": -560.7, "ωB97M-V in C-PCM": -552.3}], "agreement": {"margin": 4.0, "all methods": {"on_each_member's_sign": {"agree": 2, "disagree": 0}, "on_each_pair's_order": {"agree": 1, "disagree": 0}}, "PBE0-D3(BJ) against ωB97M-V": {"on_each_member's_sign": {"agree": 2, "disagree": 0}, "on_each_pair's_order": {"agree": 1, "disagree": 0}, "mean_difference": 26.5, "mean_absolute_difference_as_percent_of_the_mean_size": 5.1, "mean_absolute_difference_in_changes_between_members_as_percent_of_their_mean_size": 1.0}, "r²SCAN-D4 against ωB97M-V": {"on_each_member's_sign": {"agree": 2, "disagree": 0}, "on_each_pair's_order": {"agree": 1, "disagree": 0}, "mean_difference": 12.1, "mean_absolute_difference_as_percent_of_the_mean_size": 2.3, "mean_absolute_difference_in_changes_between_members_as_percent_of_their_mean_size": 4.5}, "LC-ωPBE-D3(BJ) against ωB97M-V": {"on_each_member's_sign": {"agree": 2, "disagree": 0}, "on_each_pair's_order": {"agree": 1, "disagree": 0}, "mean_difference": 10.9, "mean_absolute_difference_as_percent_of_the_mean_size": 2.1, "mean_absolute_difference_in_changes_between_members_as_percent_of_their_mean_size": 0.2}, "CCSD(T) against ωB97M-V": {"on_each_member's_sign": {"agree": 2, "disagree": 0}, "on_each_pair's_order": {"agree": 1, "disagree": 0}, "mean_difference": -9.7, "mean_absolute_difference_as_percent_of_the_mean_size": 1.9, "mean_absolute_difference_in_changes_between_members_as_percent_of_their_mean_size": 4.0}, "ωB97M-V in C-PCM against ωB97M-V": {"on_each_member's_sign": {"agree": 2, "disagree": 0}, "on_each_pair's_order": {"agree": 1, "disagree": 0}, "mean_difference": -2.25, "mean_absolute_difference_as_percent_of_the_mean_size": 0.4, "mean_absolute_difference_in_changes_between_members_as_percent_of_their_mean_size": 0.8}}}]}